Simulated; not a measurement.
{"formula": "MoPt12In3", "space_group": "P4/mmm", "property": "Bader charges", "method": {"name": "r²SCAN, with Bader's analysis of the density", "program": "our DFT code", "known_error": "In our tests on over 100 crystals, our DFT code's and VASP's mean charges of an element differed by 0.01 e in the median, and by about 0.3 e at most, in perchlorates, where our DFT code's match a calculation with all the electrons."}, "notes": ["Sites are numbered by element in the order of the structure's list, and are given only where an element's atoms differ by 0.05 e or more.", "A Bader charge is not an oxidation state: in a salt it's usually smaller, and in an alloy it also counts how the atoms share the space.", "Our own script averages the atoms' charges, and gives any maximum of the density on a bond between two like atoms of a non-metal or metalloid to those atoms.", "Electrons between the atoms, as in an electride, count as an atom's unless the density has a maximum there.", "The values leave out spin–orbit coupling.", "The remaining notes are on the crystal's structure and ground state.", "r²SCAN can give a metal moments that are too large, or that the real one lacks, and can choose the wrong order."], "caution": "The crystal's structure or ground state is in some doubt; see the notes after the results.", "values": {"mean_charges_e": {"Mo": 1.31, "Pt": -0.39, "In": 1.12}, "charges_of_unlike_sites_e": {"Pt1": -0.34, "Pt2": -0.38, "Pt3": -0.43, "Pt4": -0.39, "Pt5": -0.39}, "mean_basin_volumes_Å3": {"Mo": 12.2, "Pt": 17.0, "In": 12.9}}, "structure": {"cell": {"a": 3.995, "c": 15.989}, "sites": [["Mo", "1a", 0, 0, 0], ["Pt", "1c", 0.5, 0.5, 0], ["Pt", "1d", 0.5, 0.5, 0.5], ["Pt", "2h", 0.5, 0.5, 0.2455], ["Pt", "4i", 0, 0.5, 0.1175], ["Pt", "4i", 0, 0.5, 0.3741], ["In", "1b", 0, 0, 0.5], ["In", "2g", 0, 0, 0.2508]], "relaxed_in": "r²SCAN", "starting_structure": "a calculated one from the Alexandria database"}, "ground_state": {"method": "r²SCAN", "program": "our DFT code", "energy_above_hull_meV_per_atom": 0, "magnetic_order": "ferromagnetic", "kind_of_order_is_decided_in_this_method": false}, "notes_on_the_results": {"notes": ["The remaining notes are on the crystal's structure and ground state.", "The magnetic order is undecided, since the lowest states are too close to rank with confidence."]}, "run_times": {"this_property": ["Our DFT code, r²SCAN single point with Bader charges (16 atoms, 1,152 k-points, spin-polarised): 2.9 min on 16 vCPUs (Intel Xeon)."]}}